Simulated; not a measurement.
{"formula": "TeO2", "space_group": "Ima2", "property": "Raman spectrum", "method": {"name": "harmonic modes at Γ, from force constants, Born charges and Raman tensors by perturbation theory in r²SCAN, with Placzek's formula for a powder's areas at 532 nm and 300 K, off resonance", "program": "The DFT code, with our own scripts for the modes, their symmetries and their areas", "known_error": "In our tests on 40 insulators, half of 110 measured Raman lines were met within 1.4%, and nine in ten within 7%; the line of largest area was the one that is measured strongest in 8 of 10 crystals (whose spectra we took from memory), and no efficiency was set against a measured one."}, "notes": ["Strongest means of largest area. Widths aren't calculated, and a narrow line may stand taller.", "Only a few kinds of bond are examined in naming a mode's motion, so it may also stretch others.", "Stability away from Γ wasn't calculated.", "The values leave out spin–orbit coupling.", "The remaining notes are on the crystal's structure and ground state.", "The gap in r²SCAN is typically 20 to 30% too narrow, by our tests.", "With spin–orbit coupling a gap in r²SCAN is usually too narrow, so it needn't be nearer the real one than the gap without."], "values": {"lines_allowed_by_symmetry": 33, "strongest_line_cm-1": 787, "strongest_line_percent_of_area": 19, "strongest_line_efficiency_1e-9_per_cm_per_sr": 390, "total_efficiency_1e-9_per_cm_per_sr": 2000, "lines": [{"frequency_cm-1": 35, "symmetry": "B1", "area_percent_of_strongest": null, "kinetic_energy_and_motion": "O 74%, Te 26%"}, {"frequency_cm-1": 48, "symmetry": "A2", "area_percent_of_strongest": null, "kinetic_energy_and_motion": "Te 84%, O 16%"}, {"frequency_cm-1": 74, "symmetry": "A2", "area_percent_of_strongest": 17, "kinetic_energy_and_motion": "O 76%, Te 24%"}, {"frequency_cm-1": 92, "symmetry": "B2", "area_percent_of_strongest": 3, "kinetic_energy_and_motion": "Te 80%, O 20%"}, {"frequency_cm-1": 101, "symmetry": "A1", "area_percent_of_strongest": 37, "kinetic_energy_and_motion": "Te 63%, O 37%"}, {"frequency_cm-1": 123, "symmetry": "A1", "area_percent_of_strongest": 2, "kinetic_energy_and_motion": "Te 73%, O 27%"}, {"frequency_cm-1": 135, "symmetry": "B2", "area_percent_of_strongest": 3, "kinetic_energy_and_motion": "Te 75%, O 25%"}, {"frequency_cm-1": 146, "symmetry": "A2", "area_percent_of_strongest": "<1", "kinetic_energy_and_motion": "O 94%"}, {"frequency_cm-1": 154, "symmetry": "B2", "area_percent_of_strongest": 2, "kinetic_energy_and_motion": "Te 61%, O 39%"}, {"frequency_cm-1": 157, "symmetry": "B1", "area_percent_of_strongest": 4, "kinetic_energy_and_motion": "O 71%, Te 29%"}, {"frequency_cm-1": 163, "symmetry": "A1", "area_percent_of_strongest": 55, "kinetic_energy_and_motion": "Te 83%, O 17%"}, {"frequency_cm-1": 174, "symmetry": "A2", "area_percent_of_strongest": 7, "kinetic_energy_and_motion": "Te 57%, O 43%; stretches Te–O"}, {"frequency_cm-1": 220, "symmetry": "B1", "area_percent_of_strongest": 1, "kinetic_energy_and_motion": "O 64%, Te 36%; stretches Te–O"}, {"frequency_cm-1": 228, "symmetry": "B1", "area_percent_of_strongest": 2, "kinetic_energy_and_motion": "O 89%"}, {"frequency_cm-1": 231, "symmetry": "B2", "area_percent_of_strongest": "<1", "kinetic_energy_and_motion": "Te 52%, O 48%"}, {"frequency_cm-1": 240, "symmetry": "A1", "area_percent_of_strongest": 17, "kinetic_energy_and_motion": "O 55%, Te 45%"}, {"frequency_cm-1": 302, "symmetry": "B2", "area_percent_of_strongest": 6, "kinetic_energy_and_motion": "O 88%"}, {"frequency_cm-1": 306, "symmetry": "A2", "area_percent_of_strongest": 2, "kinetic_energy_and_motion": "O 89%"}, {"frequency_cm-1": 307, "symmetry": "A2", "area_percent_of_strongest": "<1", "kinetic_energy_and_motion": "O 96%"}, {"frequency_cm-1": 315, "symmetry": "A1", "area_percent_of_strongest": 5, "kinetic_energy_and_motion": "O 95%"}, {"frequency_cm-1": 328, "symmetry": "B1", "area_percent_of_strongest": "<1", "kinetic_energy_and_motion": "O 98%"}, {"frequency_cm-1": 396, "symmetry": "A1", "area_percent_of_strongest": 58, "kinetic_energy_and_motion": "O 89%"}, {"frequency_cm-1": 398, "symmetry": "B2", "area_percent_of_strongest": 20, "kinetic_energy_and_motion": "O 88%"}, {"frequency_cm-1": 423, "symmetry": "A1", "area_percent_of_strongest": 39, "kinetic_energy_and_motion": "O 81%, Te 19%"}, {"frequency_cm-1": 442, "symmetry": "B2", "area_percent_of_strongest": 2, "kinetic_energy_and_motion": "O 90%; stretches Te–O"}, {"frequency_cm-1": 566, "symmetry": "A2", "area_percent_of_strongest": "<1", "kinetic_energy_and_motion": "O 86%; stretches Te–O"}, {"frequency_cm-1": 571, "symmetry": "B1", "area_percent_of_strongest": "<1", "kinetic_energy_and_motion": "O 84%, Te 16%; stretches Te–O"}, {"frequency_cm-1": 625, "symmetry": "A1", "area_percent_of_strongest": 15, "kinetic_energy_and_motion": "O 97%; stretches Te–O"}, {"frequency_cm-1": 662, "symmetry": "B2", "area_percent_of_strongest": 5, "kinetic_energy_and_motion": "O 94%; stretches Te–O"}, {"frequency_cm-1": 683, "symmetry": "A1", "area_percent_of_strongest": 59, "kinetic_energy_and_motion": "O 89%; stretches Te–O"}, {"frequency_cm-1": 767, "symmetry": "B2", "area_percent_of_strongest": 10, "kinetic_energy_and_motion": "O 95%; stretches Te–O"}, {"frequency_cm-1": 787, "symmetry": "A1", "area_percent_of_strongest": 100, "kinetic_energy_and_motion": "O 95%; stretches Te–O"}, {"frequency_cm-1": 796, "symmetry": "B2", "area_percent_of_strongest": 43, "kinetic_energy_and_motion": "O 93%; stretches Te–O"}], "optical_modes_by_where_symmetry_allows_them": {"Raman": "7A2", "Raman and infrared": "10A1 + 6B1 + 10B2"}, "mean_electronic_permittivity": 4.47}, "measured": ["Measured on TeO2 (alpha, tetragonal paratellurite, P41212): electronic permittivity 5.38 (single crystal, along c, 300 K, FT-IR reflectance)."], "structure": {"cell": {"a": 6.885, "b": 13.096, "c": 4.502}, "sites": [["Te", "4b", 0.25, 0.127, 0], ["Te", "4b", 0.25, 0.6437, 0.2071], ["O", "4b", 0.25, 0.5146, 0.517], ["O", "4b", 0.25, 0.7048, 0.5908], ["O", "8c", 0.0556, 0.148, 0.7104]], "relaxed_in": "r²SCAN", "starting_structure": "a calculated one from the Alexandria database"}, "ground_state": {"method": "r²SCAN", "program": "dft", "energy_above_hull_meV_per_atom": 35, "magnetic_order": "none"}, "notes_on_the_results": {"notes": ["Its lines under 50 cm⁻¹ aren't counted among the strongest, in the shares or in the efficiencies. They lie close to the laser's own line, and their areas go nearly as the inverse square of an unsure frequency. As calculated, and in percent of the strongest line above 50 cm⁻¹, those areas are 98 at 35 and 14 at 48 cm⁻¹.", "In the vibration at 787 cm⁻¹, with the largest move of an atom taken as 0.1 Å, the first-order changes of length include −0.08 to +0.11 Å for Te–O (1.86 to 2.19 Å long, and changing most at 1.86).", "For the three strongest lines above 50 cm⁻¹, the sites with at least 15% of the kinetic energy are: O3 (52%) and O1 (43%) in the A1 line at 787 cm⁻¹; O1 (46%) and O3 (42%) in the A1 line at 683 cm⁻¹; O3 (84%) in the A1 line at 396 cm⁻¹. An element's sites are numbered in the structure's order.", "Polar modes are given at their transverse frequencies, with only the Raman area that is scattered within about 15 cm⁻¹ of those. Their longitudinal and oblique waves scatter at other frequencies, up to 816 cm⁻¹, and are left out of the lines, the total and the shares.", "The remaining notes are on the crystal's structure and ground state.", "The crystal lies 35 meV per atom above another structure of this formula, a measured one (COD 1520934) in space group P2_12_12_1.", "Another structure of this formula, a measured one (COD 1530871) in space group P4_32_12, lies 34 meV per atom below the crystal."]}, "run_times": {"this_property": ["r²SCAN DFPT Γ-point phonons, permittivity and Born charges with their ground state (12 atoms, 48 k-points, 324-point k-mesh for the density and further k-points of its own for the field's response): 49 s on 16 vCPUs (AMD EPYC).", "r²SCAN DFPT Raman tensors and χ⁽²⁾ with their ground state (12 atoms, 16 k-points, 500-point k-mesh for the density and further k-points of its own for the field's response): 2.2 min on 16 vCPUs (AMD EPYC).", "Together these used 48 vCPU-minutes."]}}